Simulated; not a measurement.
{"material": "InBi on GaP(110)", "family": "metallic compounds on III–V and II–VI semiconductors", "design": {"semiconductor": "GaP", "face": "(110)", "contact": "InBi"}, "name": "InBi on GaP(110)", "semiconductor": "GaP", "semiconductor_face": "(110)", "contact": "InBi", "contact_structure": "relaxed from COD 9008957", "contact_space_group": "P4/nmm", "spin": "none, so any magnetic order is left out", "terminating_element": null, "segregated_element": null, "method": "Periodic cells of alternating semiconductor and contact, each with two interfaces and its own orientation of the contact, which takes the strain. The learned potential PET-MAD chose each cell's endings and arrangement. Our DFT code then relaxed all but the semiconductor's middle in r²SCAN (PAW, 480 eV). A barrier joins r²SCAN's Fermi level to the bulk's HSE06 band edges through the electrostatic potential in that middle, with spin–orbit coupling in the valence edge. It and the interface energy are means of the cell's two interfaces. The interface energy is against the bulk semiconductor and the strained contact, whose strain energy is the learned potential's, at the chemical potentials given, which are in the middle of any range that is left free, and against the pure element for any added atoms. That with no reservoir has each cell at the potentials that favour it least, of those that the two crystals allow. A relaxation has settled once its forces are under 0.12 eV/Å and the next step promises under 0.03 eV, or once they are under 0.35 eV/Å and two steps have gained under 0.03 eV.", "check_against_measurements": {"summary": "This method failed its comparison with measurements on such contacts. Against 47 published barriers of cleanly laid contacts on III–V crystals, nearly all pure metals and two on an antimony-covered face, it was 0.30 eV off (root mean square), and 0.19 eV too low on average. The difference between two contacts on one crystal was 0.22 eV off, which is worse than the 0.17 eV of predicting none, though the difference between two semiconductors under one metal did beat that. These compounds, the ordered alloys and interface energies are unchecked. So these values are this method's, and aren't known to be a real contact's.", "properties": {}}, "notes": ["every interface is clean and at 0 K; the search lets the outer 3 to 4 Å of each crystal mix, which for a reactive metal can take up most or all of the contact, as that may be only 11 Å thick", "the search is short and can miss the lowest arrangement, and the barriers have no image lowering or band bending", "the k-mesh is shifted to leave out the zone's centre, so states at a band's very edge aren't sampled; a negative barrier means that the Fermi level lies in the band, and its size is rough", "VASP supplied the band edges' small steps from the k-mesh to the true extrema, and the spin–orbit shift"], "caution": "Some of these results are doubtful; see the notes after them.", "electron_barrier_eV": 1.47, "hole_barrier_eV": 0.77, "hse06_band_gap_eV": 2.23, "interface_energy_J_per_m2": 0.59, "interface_energy_with_no_reservoir_J_per_m2": 0.66, "values_are": "means over the cells", "cells_without_a_result": 0, "barrier_standard_error_eV": 0.08, "barrier_standard_error_is": "from the 0.14 eV by which such a contact's cells usually scatter", "chemical_potentials_against_the_elements_eV": {"Ga": -0.53, "P": -0.53, "In": -0.03, "Bi": -0.03}, "cells": [{"contact_face": "(110)", "contact_strains_percent": [2.0, -6.6], "area_angstrom2": 105.0, "formula": "Bi24Ga68In30P72", "electron_barrier_eV": 1.53, "hole_barrier_eV": 0.7, "interface_energy_J_per_m2": 0.54, "k_mesh": [6, 2, 1], "largest_force_eV_per_angstrom": 0.07, "relaxation_settled": true, "thickest_mixed_layer_angstrom": 1.7, "contact_atoms": 54, "contact_atoms_over_3.6_angstrom_from_the_semiconductors": 38, "structure_from_the_learned_potential": {"lattice_angstrom": [[0.0, 5.45, 0.0], [-19.269, 0.0, 0.0], [-0.082, -2.726, 43.471]], "species": ["Bi", "Bi", "Bi", "Bi", "Bi", "Bi", "In", "P", "In", "In", "In", "In", "In", "P", "Ga", "Ga", "Ga", "Ga", "P", "P", "P", "P", "P", "P", "P", "Ga", "P", "P", "Ga", "Ga", "Ga", "Ga", "Ga", "Ga", "Ga", "Ga", "Ga", "P", "P", "P", "P", "P", "Ga", "P", "Ga", "P", "Ga", "P", "Ga", "P", "Ga", "P", "Ga", "P", "Ga", "P", "Ga", "P", "Ga", "P", "Ga", "P", "Ga", "P", "Ga", "P", "Ga", "P", "Ga", "P", "Ga", "P", "Ga", "P", "Ga", "P", "Ga", "P", "Ga", "P", "Ga", "P", "Ga", "P", "Ga", "P", "Ga", "P", "Ga", "P", "Ga", "P", "Ga", "P", "Ga", "P", "Ga", "P", "Ga", "P", "Ga", "P", "Ga", "P", "Ga", "P", "Ga", "P", "Ga", "P", "Ga", "P", "P", "P", "P", "P", "P", "Ga", "Ga", "Ga", "Ga", "Ga", "Ga", "Ga", "Ga", "Ga", "Ga", "P", "P", "P", "P", "P", "P", "Ga", "Ga", "Ga", "P", "Ga", "P", "P", "P", "Ga", "P", "Ga", "Ga", "P", "P", "Ga", "P", "Ga", "P", "In", "In", "In", "In", "In", "In", "P", "Bi", "Bi", "Bi", "Bi", "Bi", "Bi", "In", "In", "In", "In", "In", "In", "Bi", "Bi", "Bi", "Bi", "Bi", "Bi", "In", "In", "In", "In", "In", "In", "Bi", "Bi", "Bi", "Bi", "Bi", "Bi", "In", "In", "In", "In", "In", "In"], "cartesian_positions_angstrom": [[-2.289, 3.06, -15.698], [-12.904, 4.034, -15.604], [-18.594, 4.359, -15.675], [-5.634, 4.381, -15.497], [-15.792, 2.362, -15.516], [-9.451, 2.166, -14.311], [-14.746, 0.328, -13.665], [-1.956, 1.586, -13.526], [-11.72, 0.467, -13.454], [-7.171, 0.596, -13.325], [-4.222, 0.434, -13.306], [-18.729, 0.664, -13.295], [-13.462, 2.539, -11.823], [-15.536, 4.086, -11.805], [-17.523, 2.649, -11.727], [-9.552, 2.914, -11.554], [-1.941, 2.914, -11.576], [-5.754, 2.607, -11.568], [-11.494, 4.189, -11.582], [0.003, 4.217, -11.557], [-7.566, 4.16, -11.566], [-3.934, 4.115, -11.488], [-9.603, 1.388, -9.708], [-17.314, 1.395, -9.686], [-1.923, 1.418, -9.678], [-15.448, 5.376, -9.738], [-13.511, 1.285, -9.607], [-5.769, 1.396, -9.553], [-19.252, 5.493, -9.606], [-7.66, 5.464, -9.594], [-11.551, 5.457, -9.607], [-3.853, 5.482, -9.571], [-17.331, 2.716, -7.73], [-9.621, 2.715, -7.731], [-13.504, 2.706, -7.725], [-1.913, 2.737, -7.721], [-5.769, 2.771, -7.662], [-15.42, 4.079, -7.746], [-19.254, 4.098, -7.702], [-11.552, 4.064, -7.709], [-7.714, 4.1, -7.683], [-3.833, 4.109, -7.665], [-11.562, -0.01, -5.788], [-13.486, 1.358, -5.781], [-7.711, 0.013, -5.767], [-9.639, 1.362, -5.79], [-3.838, 0.021, -5.76], [-5.778, 1.366, -5.766], [0.008, -0.001, -5.779], [-1.912, 1.373, -5.784], [-15.414, -0.005, -5.804], [-17.338, 1.362, -5.786], [-9.634, 2.725, -3.854], [-11.561, 4.088, -3.854], [-5.781, 2.725, -3.854], [-7.708, 4.088, -3.854], [-1.927, 2.725, -3.854], [-3.854, 4.088, -3.854], [-17.342, 2.725, -3.854], [0.0, 4.088, -3.854], [-13.488, 2.725, -3.854], [-15.415, 4.088, -3.854], [-7.708, 0.0, -1.927], [-9.634, 1.362, -1.927], [-3.854, 0.0, -1.927], [-5.781, 1.362, -1.927], [-19.269, 0.0, -1.927], [-1.927, 1.362, -1.927], [-15.415, 0.0, -1.927], [-17.342, 1.362, -1.927], [-11.561, 0.0, -1.927], [-13.488, 1.362, -1.927], [-5.781, 2.725, 0.0], [-7.708, 4.088, 0.0], [-1.927, 2.725, 0.0], [-3.854, 4.088, 0.0], [-17.342, 2.725, 0.0], [0.0, 4.088, 0.0], [-13.488, 2.725, 0.0], [-15.415, 4.088, 0.0], [-9.634, 2.725, 0.0], [-11.561, 4.088, 0.0], [-3.854, 0.0, 1.927], [-5.781, 1.362, 1.927], [-19.269, 0.0, 1.927], [-1.927, 1.362, 1.927], [-15.415, 0.0, 1.927], [-17.342, 1.362, 1.927], [-11.561, 0.0, 1.927], [-13.488, 1.362, 1.927], [-7.708, 0.0, 1.927], [-9.634, 1.362, 1.927], [-1.927, 2.725, 3.854], [-3.854, 4.088, 3.854], [-17.342, 2.725, 3.854], [0.0, 4.088, 3.854], [-13.488, 2.725, 3.854], [-15.415, 4.088, 3.854], [-9.634, 2.725, 3.854], [-11.561, 4.088, 3.854], [-5.781, 2.725, 3.854], [-7.708, 4.088, 3.854], [-0.009, -0.002, 5.785], [-1.936, 1.355, 5.774], [-15.419, 0.007, 5.769], [-17.351, 1.358, 5.769], [-11.556, -0.003, 5.785], [-13.487, 1.356, 5.766], [-7.706, -0.006, 5.791], [-9.632, 1.358, 5.777], [-3.865, -0.005, 5.788], [-5.786, 1.364, 5.792], [-15.424, 4.086, 7.677], [-11.556, 4.083, 7.71], [-3.861, 4.074, 7.712], [-7.714, 4.079, 7.718], [-0.018, 4.082, 7.715], [-13.486, 2.736, 7.675], [-17.357, 2.733, 7.684], [-1.938, 2.711, 7.701], [-9.634, 2.707, 7.715], [-5.791, 2.715, 7.739], [-15.424, 5.483, 9.58], [-11.574, 5.444, 9.651], [-3.872, 5.436, 9.647], [-7.704, 5.422, 9.675], [-0.014, 5.438, 9.658], [-13.489, 1.373, 9.581], [-17.369, 1.362, 9.594], [-1.938, 1.353, 9.625], [-9.641, 1.344, 9.637], [-5.786, 1.344, 9.673], [-15.438, 4.102, 11.47], [-13.522, 2.735, 11.495], [-17.327, 2.72, 11.505], [-9.652, 2.738, 11.541], [-7.689, 4.038, 11.584], [-1.959, 2.734, 11.53], [-3.886, 4.081, 11.58], [-11.592, 4.122, 11.606], [-19.269, 4.092, 11.624], [-5.785, 2.644, 11.653], [-13.634, 1.357, 13.409], [-15.46, 5.309, 13.485], [-11.642, 5.601, 13.514], [-1.96, 1.389, 13.464], [-17.268, 1.418, 13.475], [-19.249, 5.616, 13.462], [-9.741, 1.505, 13.515], [-3.814, 5.325, 13.598], [-5.71, 1.362, 13.712], [-7.847, 5.279, 13.851], [-13.942, 3.11, 15.232], [-16.873, 3.298, 15.235], [-2.136, 3.233, 15.252], [-9.297, 3.249, 15.376], [-5.049, 3.215, 15.458], [-11.711, 4.302, 15.492], [-19.155, 4.859, 16.205], [-6.136, 5.172, 17.38], [-15.358, 1.604, 17.426], [-3.275, 1.361, 17.486], [-12.047, 0.287, 17.694], [-9.041, 1.526, 17.734], [-7.532, 3.456, 19.49], [-1.171, 3.298, 18.802], [-13.851, 3.56, 19.132], [-10.691, 3.518, 19.361], [-4.456, 3.415, 19.266], [-17.282, 3.571, 18.839], [-9.083, 5.327, 21.315], [-2.618, 5.326, 20.686], [-15.597, 5.439, 20.73], [-5.93, 1.524, 21.236], [-18.797, 1.39, 20.663], [-12.366, 1.582, 21.093], [-4.302, 3.672, 22.734], [-17.158, 3.351, 22.349], [-10.715, 3.315, 22.943], [-7.507, 3.369, 23.049], [-1.111, 3.317, 22.427], [-13.963, 3.639, 22.674], [-5.945, 5.486, 24.643], [-18.764, 5.321, 24.056], [-12.237, 5.316, 24.665], [-2.709, 1.634, 24.368], [-15.61, 1.478, 24.165], [-9.146, 1.43, 24.78], [-1.059, 3.565, 26.093], [-14.114, 3.416, 26.081], [-7.641, 3.634, 26.56], [-4.215, 3.634, 26.288], [-17.224, 3.399, 25.843], [-10.845, 3.289, 26.618]]}, "structure_relaxed_in_r2scan": {"lattice_angstrom": [[0.0, 5.45, 0.0], [-19.269, 0.0, 0.0], [-0.098, -2.728, 43.503]], "species": ["Bi", "Bi", "Bi", "Bi", "Bi", "Bi", "In", "P", "In", "In", "In", "In", "In", "P", "Ga", "Ga", "Ga", "Ga", "P", "P", "P", "P", "P", "P", "P", "Ga", "P", "P", "Ga", "Ga", "Ga", "Ga", "Ga", "Ga", "Ga", "Ga", "Ga", "P", "P", "P", "P", "P", "Ga", "P", "Ga", "P", "Ga", "P", "Ga", "P", "Ga", "P", "Ga", "P", "Ga", "P", "Ga", "P", "Ga", "P", "Ga", "P", "Ga", "P", "Ga", "P", "Ga", "P", "Ga", "P", "Ga", "P", "Ga", "P", "Ga", "P", "Ga", "P", "Ga", "P", "Ga", "P", "Ga", "P", "Ga", "P", "Ga", "P", "Ga", "P", "Ga", "P", "Ga", "P", "Ga", "P", "Ga", "P", "Ga", "P", "Ga", "P", "Ga", "P", "Ga", "P", "Ga", "P", "Ga", "P", "Ga", "P", "P", "P", "P", "P", "P", "Ga", "Ga", "Ga", "Ga", "Ga", "Ga", "Ga", "Ga", "Ga", "Ga", "P", "P", "P", "P", "P", "P", "Ga", "Ga", "Ga", "P", "Ga", "P", "P", "P", "Ga", "P", "Ga", "Ga", "P", "P", "Ga", "P", "Ga", "P", "In", "In", "In", "In", "In", "In", "P", "Bi", "Bi", "Bi", "Bi", "Bi", "Bi", "In", "In", "In", "In", "In", "In", "Bi", "Bi", "Bi", "Bi", "Bi", "Bi", "In", "In", "In", "In", "In", "In", "Bi", "Bi", "Bi", "Bi", "Bi", "Bi", "In", "In", "In", "In", "In", "In"], "cartesian_positions_angstrom": [[-2.274, 3.054, -15.659], [-12.875, 4.034, -15.538], [-18.62, 4.403, -15.698], [-5.584, 4.391, -15.464], [-15.834, 2.31, -15.519], [-9.454, 2.236, -14.385], [-14.777, 0.244, -13.696], [-1.95, 1.573, -13.512], [-11.729, 0.526, -13.452], [-7.182, 0.612, -13.364], [-4.197, 0.426, -13.291], [-18.707, 0.687, -13.286], [-13.453, 2.52, -11.85], [-15.532, 4.055, -11.788], [-17.538, 2.645, -11.706], [-9.55, 2.94, -11.529], [-1.938, 2.912, -11.576], [-5.759, 2.601, -11.587], [-11.498, 4.189, -11.6], [-0.002, 4.224, -11.564], [-7.564, 4.162, -11.585], [-3.935, 4.108, -11.476], [-9.603, 1.383, -9.714], [-17.316, 1.384, -9.676], [-1.925, 1.419, -9.678], [-15.449, 5.365, -9.733], [-13.513, 1.281, -9.621], [-5.771, 1.391, -9.566], [-19.257, 5.489, -9.606], [-7.66, 5.458, -9.599], [-11.553, 5.45, -9.613], [-3.853, 5.482, -9.564], [-17.335, 2.716, -7.726], [-9.622, 2.716, -7.731], [-13.504, 2.705, -7.734], [-1.917, 2.736, -7.719], [-5.771, 2.767, -7.668], [-15.42, 4.077, -7.745], [-19.259, 4.097, -7.702], [-11.554, 4.063, -7.716], [-7.714, 4.098, -7.688], [-3.836, 4.108, -7.663], [-11.564, -0.011, -5.788], [-13.487, 1.361, -5.788], [-7.711, 0.011, -5.767], [-9.64, 1.36, -5.794], [-3.841, 0.021, -5.756], [-5.78, 1.367, -5.77], [0.007, -0.002, -5.776], [-1.914, 1.372, -5.785], [-15.414, -0.006, -5.801], [-17.338, 1.362, -5.787], [-9.634, 2.725, -3.854], [-11.561, 4.088, -3.854], [-5.781, 2.725, -3.854], [-7.708, 4.088, -3.854], [-1.927, 2.725, -3.854], [-3.854, 4.088, -3.854], [-17.342, 2.725, -3.854], [0.0, 4.088, -3.854], [-13.488, 2.725, -3.854], [-15.415, 4.088, -3.854], [-7.708, 0.0, -1.927], [-9.634, 1.362, -1.927], [-3.854, 0.0, -1.927], [-5.781, 1.362, -1.927], [-19.269, 0.0, -1.927], [-1.927, 1.362, -1.927], [-15.415, 0.0, -1.927], [-17.342, 1.362, -1.927], [-11.561, 0.0, -1.927], [-13.488, 1.362, -1.927], [-5.781, 2.725, 0.0], [-7.708, 4.088, 0.0], [-1.927, 2.725, 0.0], [-3.854, 4.088, 0.0], [-17.342, 2.725, 0.0], [0.0, 4.088, 0.0], [-13.488, 2.725, 0.0], [-15.415, 4.088, 0.0], [-9.634, 2.725, 0.0], [-11.561, 4.088, 0.0], [-3.854, 0.0, 1.927], [-5.781, 1.362, 1.927], [-19.269, 0.0, 1.927], [-1.927, 1.362, 1.927], [-15.415, 0.0, 1.927], [-17.342, 1.362, 1.927], [-11.561, 0.0, 1.927], [-13.488, 1.362, 1.927], [-7.708, 0.0, 1.927], [-9.634, 1.362, 1.927], [-1.927, 2.725, 3.854], [-3.854, 4.088, 3.854], [-17.342, 2.725, 3.854], [0.0, 4.088, 3.854], [-13.488, 2.725, 3.854], [-15.415, 4.088, 3.854], [-9.634, 2.725, 3.854], [-11.561, 4.088, 3.854], [-5.781, 2.725, 3.854], [-7.708, 4.088, 3.854], [-0.011, -0.002, 5.783], [-1.938, 1.356, 5.777], [-15.42, 0.007, 5.767], [-17.352, 1.36, 5.772], [-11.555, -0.002, 5.782], [-13.488, 1.358, 5.767], [-7.708, -0.008, 5.789], [-9.631, 1.36, 5.778], [-3.866, -0.008, 5.788], [-5.785, 1.363, 5.795], [-15.425, 4.089, 7.681], [-11.558, 4.085, 7.709], [-3.862, 4.076, 7.72], [-7.714, 4.083, 7.723], [-0.018, 4.083, 7.716], [-13.488, 2.738, 7.672], [-17.356, 2.734, 7.684], [-1.939, 2.712, 7.701], [-9.635, 2.709, 7.712], [-5.793, 2.716, 7.738], [-15.424, 5.481, 9.583], [-11.578, 5.444, 9.644], [-3.873, 5.429, 9.654], [-7.708, 5.423, 9.675], [-0.013, 5.437, 9.653], [-13.492, 1.373, 9.58], [-17.369, 1.36, 9.598], [-1.939, 1.348, 9.63], [-9.645, 1.345, 9.637], [-5.785, 1.34, 9.671], [-15.438, 4.102, 11.478], [-13.521, 2.74, 11.486], [-17.323, 2.719, 11.505], [-9.655, 2.74, 11.537], [-7.687, 4.031, 11.581], [-1.957, 2.725, 11.533], [-3.886, 4.068, 11.592], [-11.593, 4.127, 11.603], [-19.268, 4.089, 11.627], [-5.786, 2.629, 11.652], [-13.635, 1.361, 13.396], [-15.462, 5.311, 13.496], [-11.64, 5.611, 13.508], [-1.952, 1.397, 13.484], [-17.262, 1.426, 13.488], [-19.238, 5.646, 13.433], [-9.743, 1.514, 13.511], [-3.798, 5.327, 13.604], [-5.71, 1.331, 13.709], [-7.875, 5.274, 13.841], [-13.923, 3.112, 15.219], [-16.889, 3.322, 15.269], [-2.14, 3.296, 15.245], [-9.29, 3.265, 15.366], [-5.053, 3.125, 15.501], [-11.711, 4.301, 15.468], [-19.162, 4.944, 16.267], [-6.15, 5.109, 17.388], [-15.327, 1.615, 17.376], [-3.244, 1.364, 17.411], [-12.051, 0.292, 17.64], [-9.092, 1.571, 17.747], [-7.55, 3.471, 19.533], [-1.236, 3.331, 18.736], [-13.841, 3.522, 19.185], [-10.709, 3.568, 19.364], [-4.443, 3.404, 19.263], [-17.192, 3.649, 18.791], [-9.132, 5.306, 21.335], [-2.621, 5.295, 20.737], [-15.55, 5.399, 20.816], [-5.926, 1.53, 21.212], [-18.755, 1.505, 20.434], [-12.313, 1.61, 21.113], [-4.294, 3.632, 22.718], [-17.158, 3.318, 22.337], [-10.69, 3.296, 23.018], [-7.51, 3.346, 23.068], [-1.066, 3.286, 22.38], [-13.932, 3.605, 22.712], [-5.919, 5.436, 24.615], [-18.789, 5.292, 24.072], [-12.261, 5.278, 24.686], [-2.662, 1.649, 24.339], [-15.585, 1.48, 24.17], [-9.114, 1.544, 24.989], [-1.079, 3.609, 26.107], [-14.121, 3.392, 26.12], [-7.567, 3.686, 26.629], [-4.204, 3.583, 26.247], [-17.232, 3.396, 25.815], [-10.916, 3.305, 26.702]]}}, {"contact_face": "(100)", "contact_strains_percent": [2.0, -0.9], "area_angstrom2": 105.0, "formula": "Bi27Ga69In28P70", "electron_barrier_eV": 1.39, "hole_barrier_eV": 0.85, "interface_energy_J_per_m2": 0.61, "rough_electron_barriers_at_the_semiconductors_upper_and_lower_faces_from_the_field_in_its_middle_eV": [1.44, 1.33], "k_mesh": [6, 2, 1], "largest_force_eV_per_angstrom": 0.082, "relaxation_settled": true, "thickest_mixed_layer_angstrom": 0.0, "contact_atoms": 55, "contact_atoms_over_3.6_angstrom_from_the_semiconductors": 40, "structure_from_the_learned_potential": {"lattice_angstrom": [[0.0, 5.45, 0.0], [-19.269, 0.0, 0.0], [-7.509, -2.629, 43.821]], "species": ["Bi", "Bi", "In", "In", "In", "In", "Bi", "Bi", "Bi", "Bi", "In", "In", "In", "Bi", "Bi", "In", "P", "P", "P", "P", "P", "Ga", "Ga", "Ga", "Ga", "Ga", "Ga", "Ga", "P", "P", "P", "Ga", "Ga", "P", "P", "P", "P", "P", "P", "P", "Ga", "Ga", "Ga", "Ga", "Ga", "Ga", "Ga", "Ga", "Ga", "Ga", "P", "P", "P", "P", "P", "Ga", "P", "Ga", "P", "Ga", "P", "Ga", "P", "Ga", "P", "Ga", "P", "Ga", "P", "Ga", "P", "Ga", "P", "Ga", "P", "Ga", "P", "Ga", "P", "Ga", "P", "Ga", "P", "Ga", "P", "Ga", "P", "Ga", "P", "Ga", "P", "Ga", "P", "Ga", "P", "Ga", "P", "Ga", "P", "Ga", "P", "Ga", "P", "Ga", "P", "Ga", "P", "Ga", "P", "Ga", "P", "Ga", "P", "Ga", "P", "Ga", "P", "Ga", "P", "Ga", "P", "Ga", "P", "Ga", "P", "P", "P", "P", "P", "P", "Ga", "Ga", "Ga", "Ga", "Ga", "Ga", "Ga", "Ga", "Ga", "Ga", "P", "P", "P", "P", "P", "Ga", "Ga", "Ga", "P", "P", "P", "P", "Ga", "P", "Ga", "In", "Bi", "In", "In", "In", "Bi", "Bi", "Bi", "In", "Bi", "In", "In", "In", "Bi", "Bi", "In", "In", "In", "In", "Bi", "Bi", "Bi", "Bi", "Bi", "Bi", "Bi", "Bi", "In", "In", "In", "In", "In", "In", "In", "In", "Bi", "Bi", "Bi", "Bi"], "cartesian_positions_angstrom": [[0.045, 0.536, -18.144], [-9.631, 0.625, -18.159], [-12.011, 2.439, -18.425], [-7.224, 2.408, -18.396], [-2.278, 2.38, -18.008], [-16.906, 2.393, -18.035], [-14.439, 0.66, -18.036], [-4.765, 0.663, -17.992], [-11.868, 4.5, -16.116], [-7.362, 4.506, -16.114], [-9.613, 2.606, -15.809], [-14.032, 2.597, -15.689], [-5.197, 2.606, -15.674], [-16.841, 3.678, -15.211], [-2.389, 3.681, -15.204], [0.015, 5.438, -13.838], [-17.246, 1.612, -13.518], [-1.985, 1.615, -13.511], [-9.618, 1.32, -13.567], [-13.533, 1.298, -13.51], [-5.706, 1.299, -13.505], [-11.569, 5.432, -13.518], [-7.671, 5.429, -13.514], [-3.745, 5.493, -13.359], [-15.491, 5.484, -13.368], [-9.622, 2.68, -11.627], [-13.523, 2.698, -11.589], [-5.721, 2.699, -11.584], [-11.565, 4.032, -11.625], [-7.679, 4.032, -11.622], [0.014, 4.162, -11.55], [-17.364, 2.778, -11.475], [-1.877, 2.781, -11.47], [-15.426, 4.101, -11.48], [-3.816, 4.102, -11.478], [-9.625, 1.334, -9.685], [-13.468, 1.364, -9.642], [-5.781, 1.364, -9.64], [-17.333, 1.376, -9.597], [-1.915, 1.376, -9.596], [-11.555, 5.423, -9.68], [-7.694, 5.424, -9.678], [0.011, 5.478, -9.6], [-15.397, 5.477, -9.575], [-3.851, 5.477, -9.573], [-9.628, 2.706, -7.741], [-13.469, 2.727, -7.709], [-5.786, 2.727, -7.707], [-17.334, 2.741, -7.679], [-1.92, 2.741, -7.678], [-7.71, 4.083, -7.733], [-11.546, 4.083, -7.734], [0.007, 4.096, -7.692], [-15.4, 4.086, -7.683], [-3.856, 4.086, -7.682], [-11.551, -0.007, -5.79], [-13.475, 1.362, -5.784], [-7.711, -0.006, -5.79], [-9.631, 1.363, -5.796], [-3.858, 0.006, -5.767], [-5.787, 1.361, -5.784], [0.004, 0.008, -5.769], [-1.927, 1.361, -5.771], [-15.403, 0.006, -5.767], [-17.335, 1.362, -5.772], [-9.634, 2.725, -3.854], [-11.561, 4.088, -3.854], [-5.781, 2.725, -3.854], [-7.708, 4.088, -3.854], [-1.927, 2.725, -3.854], [-3.854, 4.088, -3.854], [-17.342, 2.725, -3.854], [0.0, 4.088, -3.854], [-13.488, 2.725, -3.854], [-15.415, 4.088, -3.854], [-7.708, 0.0, -1.927], [-9.634, 1.362, -1.927], [-3.854, 0.0, -1.927], [-5.781, 1.362, -1.927], [-19.269, 0.0, -1.927], [-1.927, 1.362, -1.927], [-15.415, 0.0, -1.927], [-17.342, 1.362, -1.927], [-11.561, 0.0, -1.927], [-13.488, 1.362, -1.927], [-5.781, 2.725, 0.0], [-7.708, 4.088, 0.0], [-1.927, 2.725, 0.0], [-3.854, 4.088, 0.0], [-17.342, 2.725, 0.0], [0.0, 4.088, 0.0], [-13.488, 2.725, 0.0], [-15.415, 4.088, 0.0], [-9.634, 2.725, 0.0], [-11.561, 4.088, 0.0], [-3.854, 0.0, 1.927], [-5.781, 1.362, 1.927], [-19.269, 0.0, 1.927], [-1.927, 1.362, 1.927], [-15.415, 0.0, 1.927], [-17.342, 1.362, 1.927], [-11.561, 0.0, 1.927], [-13.488, 1.362, 1.927], [-7.708, 0.0, 1.927], [-9.634, 1.362, 1.927], [-1.927, 2.725, 3.854], [-3.854, 4.088, 3.854], [-17.342, 2.725, 3.854], [0.0, 4.088, 3.854], [-13.488, 2.725, 3.854], [-15.415, 4.088, 3.854], [-9.634, 2.725, 3.854], [-11.561, 4.088, 3.854], [-5.781, 2.725, 3.854], [-7.708, 4.088, 3.854], [-0.008, 0.007, 5.771], [-1.936, 1.364, 5.773], [-15.423, 0.001, 5.77], [-17.348, 1.357, 5.769], [-11.554, -0.005, 5.784], [-13.488, 1.348, 5.762], [-7.708, -0.016, 5.799], [-9.63, 1.359, 5.799], [-3.865, 0.004, 5.778], [-5.792, 1.365, 5.798], [-3.86, 4.091, 7.698], [-15.437, 4.072, 7.679], [-19.268, 4.102, 7.69], [-11.564, 4.068, 7.711], [-7.713, 4.074, 7.747], [-13.5, 2.725, 7.664], [-1.924, 2.747, 7.685], [-17.363, 2.723, 7.685], [-5.777, 2.713, 7.744], [-9.641, 2.698, 7.749], [-15.489, 5.438, 9.584], [-3.791, 5.441, 9.626], [-19.27, 5.445, 9.624], [-11.622, 5.391, 9.66], [-7.703, 5.445, 9.68], [-13.542, 1.313, 9.552], [-1.898, 1.388, 9.6], [-9.673, 1.306, 9.69], [-17.357, 1.412, 9.64], [-5.752, 1.347, 9.693], [-13.638, 2.672, 11.439], [-5.726, 2.818, 11.548], [-9.678, 2.716, 11.577], [-11.683, 3.985, 11.578], [-3.751, 4.14, 11.58], [-7.728, 4.074, 11.601], [-15.479, 4.158, 11.582], [-1.889, 2.683, 11.578], [-0.032, 4.205, 11.635], [-17.462, 2.733, 11.639], [-18.933, 0.946, 13.193], [-15.012, 0.835, 13.248], [-2.861, 0.442, 13.385], [-12.17, 5.352, 13.72], [-7.623, 5.385, 13.817], [-5.387, 1.851, 14.107], [-9.946, 1.754, 14.161], [-2.47, 3.8, 15.638], [-0.037, 5.576, 15.915], [-12.319, 3.395, 16.111], [-14.811, 5.116, 16.071], [-5.074, 5.152, 16.273], [-9.899, 5.174, 16.454], [-7.493, 3.346, 16.106], [-17.224, 3.385, 16.17], [-7.47, 5.41, 18.576], [-12.403, 5.341, 18.54], [-17.178, 5.277, 18.491], [-2.54, 5.345, 18.307], [-9.982, 1.797, 18.771], [-14.836, 1.784, 18.259], [-0.2, 1.886, 18.372], [-4.989, 1.775, 18.611], [-7.441, 3.391, 20.841], [-12.301, 3.396, 20.937], [-17.114, 3.417, 20.949], [-2.655, 3.415, 20.748], [-9.861, 5.288, 21.075], [-14.718, 5.342, 20.776], [-0.268, 5.331, 20.765], [-5.051, 5.345, 20.989], [-7.456, 5.222, 23.316], [-12.202, 5.336, 23.335], [-17.125, 5.477, 23.181], [-2.743, 5.299, 23.248], [-9.783, 1.772, 23.56], [-14.604, 1.824, 23.127], [-0.364, 1.836, 23.094], [-5.141, 1.776, 23.522]]}, "structure_relaxed_in_r2scan": {"lattice_angstrom": [[0.0, 5.45, 0.0], [-19.269, 0.0, 0.0], [-7.511, -2.623, 43.891]], "species": ["Bi", "Bi", "In", "In", "In", "In", "Bi", "Bi", "Bi", "Bi", "In", "In", "In", "Bi", "Bi", "In", "P", "P", "P", "P", "P", "Ga", "Ga", "Ga", "Ga", "Ga", "Ga", "Ga", "P", "P", "P", "Ga", "Ga", "P", "P", "P", "P", "P", "P", "P", "Ga", "Ga", "Ga", "Ga", "Ga", "Ga", "Ga", "Ga", "Ga", "Ga", "P", "P", "P", "P", "P", "Ga", "P", "Ga", "P", "Ga", "P", "Ga", "P", "Ga", "P", "Ga", "P", "Ga", "P", "Ga", "P", "Ga", "P", "Ga", "P", "Ga", "P", "Ga", "P", "Ga", "P", "Ga", "P", "Ga", "P", "Ga", "P", "Ga", "P", "Ga", "P", "Ga", "P", "Ga", "P", "Ga", "P", "Ga", "P", "Ga", "P", "Ga", "P", "Ga", "P", "Ga", "P", "Ga", "P", "Ga", "P", "Ga", "P", "Ga", "P", "Ga", "P", "Ga", "P", "Ga", "P", "Ga", "P", "Ga", "P", "P", "P", "P", "P", "P", "Ga", "Ga", "Ga", "Ga", "Ga", "Ga", "Ga", "Ga", "Ga", "Ga", "P", "P", "P", "P", "P", "Ga", "Ga", "Ga", "P", "P", "P", "P", "Ga", "P", "Ga", "In", "Bi", "In", "In", "In", "Bi", "Bi", "Bi", "In", "Bi", "In", "In", "In", "Bi", "Bi", "In", "In", "In", "In", "Bi", "Bi", "Bi", "Bi", "Bi", "Bi", "Bi", "Bi", "In", "In", "In", "In", "In", "In", "In", "In", "Bi", "Bi", "Bi", "Bi"], "cartesian_positions_angstrom": [[0.05, 0.53, -17.955], [-9.609, 0.65, -18.222], [-12.014, 2.407, -18.471], [-7.206, 2.394, -18.46], [-2.251, 2.393, -18.028], [-16.928, 2.414, -18.06], [-14.459, 0.658, -18.021], [-4.741, 0.665, -18.003], [-11.854, 4.512, -16.09], [-7.388, 4.511, -16.089], [-9.619, 2.581, -15.815], [-13.989, 2.574, -15.712], [-5.247, 2.578, -15.704], [-16.857, 3.693, -15.204], [-2.378, 3.696, -15.199], [0.014, 5.465, -13.876], [-17.234, 1.617, -13.547], [-2.006, 1.62, -13.545], [-9.622, 1.309, -13.556], [-13.538, 1.29, -13.507], [-5.709, 1.291, -13.504], [-11.569, 5.429, -13.502], [-7.676, 5.425, -13.504], [-3.75, 5.475, -13.375], [-15.493, 5.467, -13.382], [-9.624, 2.685, -11.63], [-13.53, 2.699, -11.595], [-5.718, 2.701, -11.592], [-11.571, 4.032, -11.607], [-7.676, 4.032, -11.606], [0.012, 4.164, -11.58], [-17.367, 2.772, -11.501], [-1.878, 2.775, -11.498], [-15.434, 4.101, -11.482], [-3.812, 4.102, -11.482], [-9.626, 1.334, -9.683], [-13.473, 1.364, -9.642], [-5.778, 1.364, -9.64], [-17.336, 1.375, -9.609], [-1.913, 1.375, -9.609], [-11.558, 5.422, -9.678], [-7.694, 5.422, -9.677], [0.01, 5.472, -9.625], [-15.4, 5.474, -9.585], [-3.85, 5.475, -9.584], [-9.628, 2.702, -7.743], [-13.471, 2.724, -7.712], [-5.784, 2.724, -7.71], [-17.336, 2.738, -7.69], [-1.919, 2.738, -7.689], [-7.709, 4.082, -7.726], [-11.547, 4.082, -7.726], [0.007, 4.096, -7.703], [-15.402, 4.087, -7.684], [-3.853, 4.087, -7.684], [-11.551, -0.006, -5.79], [-13.476, 1.362, -5.782], [-7.711, -0.006, -5.79], [-9.631, 1.365, -5.791], [-3.856, 0.005, -5.769], [-5.785, 1.362, -5.782], [0.004, 0.004, -5.776], [-1.925, 1.362, -5.775], [-15.405, 0.005, -5.769], [-17.336, 1.362, -5.775], [-9.634, 2.725, -3.854], [-11.561, 4.088, -3.854], [-5.781, 2.725, -3.854], [-7.708, 4.088, -3.854], [-1.927, 2.725, -3.854], [-3.854, 4.088, -3.854], [-17.342, 2.725, -3.854], [0.0, 4.088, -3.854], [-13.488, 2.725, -3.854], [-15.415, 4.088, -3.854], [-7.708, 0.0, -1.927], [-9.634, 1.362, -1.927], [-3.854, 0.0, -1.927], [-5.781, 1.362, -1.927], [-19.269, 0.0, -1.927], [-1.927, 1.362, -1.927], [-15.415, 0.0, -1.927], [-17.342, 1.362, -1.927], [-11.561, 0.0, -1.927], [-13.488, 1.362, -1.927], [-5.781, 2.725, 0.0], [-7.708, 4.088, 0.0], [-1.927, 2.725, 0.0], [-3.854, 4.088, 0.0], [-17.342, 2.725, 0.0], [0.0, 4.088, 0.0], [-13.488, 2.725, 0.0], [-15.415, 4.088, 0.0], [-9.634, 2.725, 0.0], [-11.561, 4.088, 0.0], [-3.854, 0.0, 1.927], [-5.781, 1.362, 1.927], [-19.269, 0.0, 1.927], [-1.927, 1.362, 1.927], [-15.415, 0.0, 1.927], [-17.342, 1.362, 1.927], [-11.561, 0.0, 1.927], [-13.488, 1.362, 1.927], [-7.708, 0.0, 1.927], [-9.634, 1.362, 1.927], [-1.927, 2.725, 3.854], [-3.854, 4.088, 3.854], [-17.342, 2.725, 3.854], [0.0, 4.088, 3.854], [-13.488, 2.725, 3.854], [-15.415, 4.088, 3.854], [-9.634, 2.725, 3.854], [-11.561, 4.088, 3.854], [-5.781, 2.725, 3.854], [-7.708, 4.088, 3.854], [-0.008, 0.006, 5.773], [-1.933, 1.366, 5.774], [-15.425, 0.002, 5.773], [-17.349, 1.359, 5.766], [-11.557, -0.007, 5.789], [-13.491, 1.35, 5.761], [-7.71, -0.016, 5.801], [-9.633, 1.359, 5.792], [-3.862, 0.005, 5.779], [-5.791, 1.363, 5.791], [-3.859, 4.093, 7.698], [-15.439, 4.072, 7.683], [-19.266, 4.103, 7.696], [-11.572, 4.067, 7.714], [-7.712, 4.077, 7.747], [-13.504, 2.72, 7.671], [-1.926, 2.748, 7.69], [-17.361, 2.718, 7.687], [-5.778, 2.714, 7.738], [-9.643, 2.7, 7.744], [-15.488, 5.433, 9.601], [-3.796, 5.442, 9.63], [-19.274, 5.453, 9.634], [-11.625, 5.39, 9.67], [-7.7, 5.454, 9.683], [-13.545, 1.309, 9.554], [-1.901, 1.393, 9.603], [-9.676, 1.303, 9.672], [-17.356, 1.414, 9.641], [-5.746, 1.353, 9.681], [-13.636, 2.663, 11.443], [-5.721, 2.827, 11.542], [-9.676, 2.72, 11.55], [-11.683, 3.975, 11.587], [-3.76, 4.159, 11.595], [-7.728, 4.057, 11.588], [-15.462, 4.159, 11.61], [-1.914, 2.697, 11.585], [-0.044, 4.223, 11.656], [-17.471, 2.758, 11.638], [-18.854, 0.96, 13.2], [-14.969, 0.822, 13.258], [-2.823, 0.482, 13.395], [-12.125, 5.341, 13.739], [-7.626, 5.347, 13.815], [-5.416, 1.824, 14.092], [-9.914, 1.764, 14.13], [-2.49, 3.792, 15.609], [-0.037, 5.557, 15.904], [-12.297, 3.374, 16.099], [-14.783, 5.114, 16.107], [-5.054, 5.168, 16.306], [-9.883, 5.153, 16.475], [-7.44, 3.38, 16.181], [-17.198, 3.369, 16.043], [-7.471, 5.457, 18.645], [-12.419, 5.347, 18.536], [-17.196, 5.249, 18.445], [-2.543, 5.329, 18.342], [-10.01, 1.818, 18.707], [-14.882, 1.794, 18.303], [-0.21, 1.849, 18.393], [-4.989, 1.802, 18.534], [-7.423, 3.417, 20.966], [-12.269, 3.416, 20.932], [-17.1, 3.44, 20.865], [-2.654, 3.428, 20.808], [-9.854, 5.307, 21.034], [-14.696, 5.359, 20.841], [-0.273, 5.34, 20.832], [-5.03, 5.362, 20.932], [-7.461, 5.194, 23.425], [-12.198, 5.346, 23.349], [-17.125, 5.483, 23.174], [-2.754, 5.311, 23.294], [-9.778, 1.753, 23.547], [-14.623, 1.838, 23.226], [-0.362, 1.833, 23.198], [-5.15, 1.75, 23.466]]}}, {"contact_face": "(100)", "contact_strains_percent": [5.7, 2.0], "area_angstrom2": 84.0, "formula": "Bi22Ga52In21P52", "electron_barrier_eV": 1.49, "hole_barrier_eV": 0.75, "interface_energy_J_per_m2": 0.61, "k_mesh": [6, 2, 1], "largest_force_eV_per_angstrom": 0.067, "relaxation_settled": true, "thickest_mixed_layer_angstrom": 0.0, "contact_atoms": 43, "contact_atoms_over_3.6_angstrom_from_the_semiconductors": 30, "structure_from_the_learned_potential": {"lattice_angstrom": [[0.0, 5.45, 0.0], [-15.415, 0.0, 0.0], [5.751, 0.279, 41.883]], "species": ["In", "Bi", "In", "In", "Bi", "Bi", "Bi", "Bi", "In", "In", "In", "Bi", "Ga", "P", "Ga", "P", "P", "Ga", "P", "Ga", "P", "P", "P", "P", "Ga", "Ga", "Ga", "Ga", "Ga", "Ga", "Ga", "Ga", "P", "P", "P", "P", "Ga", "P", "Ga", "P", "Ga", "P", "Ga", "P", "Ga", "P", "Ga", "P", "Ga", "P", "Ga", "P", "Ga", "P", "Ga", "P", "Ga", "P", "Ga", "P", "Ga", "P", "Ga", "P", "Ga", "P", "Ga", "P", "Ga", "P", "Ga", "P", "Ga", "P", "Ga", "P", "Ga", "P", "Ga", "P", "Ga", "P", "Ga", "P", "Ga", "P", "Ga", "P", "Ga", "P", "Ga", "P", "P", "P", "P", "P", "Ga", "Ga", "Ga", "Ga", "Ga", "Ga", "P", "Ga", "Ga", "P", "P", "P", "P", "Ga", "P", "Ga", "Ga", "P", "P", "Ga", "In", "In", "In", "Bi", "Bi", "Bi", "Bi", "Bi", "Bi", "In", "In", "In", "Bi", "In", "In", "In", "Bi", "Bi", "Bi", "Bi", "Bi", "Bi", "In", "In", "In", "In", "In", "In", "Bi", "Bi", "Bi"], "cartesian_positions_angstrom": [[-9.29, 5.029, -16.447], [-6.717, 3.361, -16.068], [-14.359, 5.218, -16.261], [-4.222, 5.103, -16.101], [-11.931, 3.423, -16.118], [-1.554, 3.877, -15.476], [-9.329, 1.798, -14.202], [-13.781, 1.856, -14.086], [-11.586, 5.38, -13.819], [-7.208, 5.294, -13.739], [-1.017, 0.559, -13.39], [-4.455, 0.846, -13.267], [-1.849, 2.704, -11.641], [-3.818, 4.183, -11.588], [-9.599, 2.695, -11.586], [-11.518, 4.093, -11.595], [-0.056, 4.234, -11.589], [-13.534, 2.874, -11.545], [-7.622, 3.99, -11.563], [-5.656, 2.709, -11.417], [-13.505, 1.388, -9.69], [-9.603, 1.32, -9.677], [-1.944, 1.434, -9.618], [-5.742, 1.323, -9.548], [-11.564, 5.464, -9.676], [-7.664, 5.404, -9.654], [-0.041, 5.486, -9.62], [-3.8, 5.445, -9.581], [-9.63, 2.713, -7.741], [-13.486, 2.734, -7.734], [-1.913, 2.75, -7.675], [-5.774, 2.727, -7.657], [-11.556, 4.093, -7.741], [-7.704, 4.076, -7.706], [-15.406, 4.112, -7.701], [-3.844, 4.084, -7.672], [-11.559, -0.006, -5.793], [-13.478, 1.372, -5.796], [-7.716, -0.001, -5.78], [-9.638, 1.365, -5.796], [-3.845, 0.01, -5.764], [-5.783, 1.352, -5.758], [0.015, 0.007, -5.772], [-1.916, 1.362, -5.772], [-9.634, 2.725, -3.854], [-11.561, 4.088, -3.854], [-5.781, 2.725, -3.854], [-7.708, 4.088, -3.854], [-1.927, 2.725, -3.854], [-3.854, 4.088, -3.854], [-13.488, 2.725, -3.854], [0.0, 4.088, -3.854], [-7.708, 0.0, -1.927], [-9.634, 1.362, -1.927], [-3.854, 0.0, -1.927], [-5.781, 1.362, -1.927], [0.0, 0.0, -1.927], [-1.927, 1.362, -1.927], [-11.561, 0.0, -1.927], [-13.488, 1.362, -1.927], [-5.781, 2.725, 0.0], [-7.708, 4.088, 0.0], [-1.927, 2.725, 0.0], [-3.854, 4.088, 0.0], [-13.488, 2.725, 0.0], [0.0, 4.088, 0.0], [-9.634, 2.725, 0.0], [-11.561, 4.088, 0.0], [-3.854, 0.0, 1.927], [-5.781, 1.362, 1.927], [0.0, 0.0, 1.927], [-1.927, 1.362, 1.927], [-11.561, 0.0, 1.927], [-13.488, 1.362, 1.927], [-7.708, 0.0, 1.927], [-9.634, 1.362, 1.927], [-1.927, 2.725, 3.854], [-3.854, 4.088, 3.854], [-13.488, 2.725, 3.854], [0.0, 4.088, 3.854], [-9.634, 2.725, 3.854], [-11.561, 4.088, 3.854], [-5.781, 2.725, 3.854], [-7.708, 4.088, 3.854], [0.01, -0.009, 5.798], [-1.907, 1.365, 5.786], [-11.576, -0.012, 5.802], [-13.492, 1.37, 5.811], [-7.731, 0.007, 5.765], [-9.657, 1.361, 5.789], [-3.837, 0.015, 5.753], [-5.787, 1.342, 5.737], [-3.84, 4.075, 7.634], [-7.733, 4.073, 7.667], [-11.577, 4.076, 7.749], [-15.412, 4.106, 7.758], [-5.79, 2.751, 7.606], [-1.912, 2.73, 7.715], [-9.655, 2.703, 7.733], [-13.499, 2.71, 7.771], [-3.863, 5.455, 9.518], [-7.689, 5.444, 9.581], [-5.779, 1.35, 9.465], [-11.562, 5.404, 9.712], [-0.035, 5.477, 9.708], [-9.64, 1.312, 9.664], [-1.96, 1.401, 9.672], [-13.489, 1.342, 9.73], [-7.651, 3.987, 11.43], [-5.697, 2.684, 11.376], [-3.945, 4.231, 11.484], [-9.582, 2.648, 11.598], [-2.034, 2.855, 11.562], [-11.511, 4.044, 11.653], [-0.034, 4.104, 11.636], [-13.499, 2.746, 11.639], [-4.842, 0.735, 13.034], [-11.405, 5.335, 13.897], [-0.246, 5.306, 13.914], [-7.269, 4.81, 13.945], [-2.363, 1.834, 14.128], [-9.147, 1.732, 14.214], [-13.52, 1.851, 14.264], [-11.319, 3.549, 16.368], [-0.853, 3.615, 16.377], [-3.439, 5.28, 16.294], [-13.716, 5.362, 16.71], [-8.665, 4.968, 16.859], [-5.835, 3.412, 16.694], [-11.134, 0.248, 18.909], [-0.866, 0.315, 18.748], [-5.934, 0.027, 18.857], [-13.66, 2.09, 18.877], [-3.529, 1.951, 18.526], [-8.361, 1.889, 18.752], [-11.319, 3.712, 21.34], [-1.011, 3.707, 21.071], [-6.164, 3.727, 21.362], [-13.825, 0.071, 21.184], [-3.544, 0.026, 21.028], [-8.698, 0.014, 21.184], [-11.272, 0.24, 23.67], [-0.854, 0.212, 23.429], [-6.073, 0.562, 23.403], [-13.769, 2.033, 23.575], [-3.305, 2.086, 23.245], [-8.8, 2.106, 23.37]]}, "structure_relaxed_in_r2scan": {"lattice_angstrom": [[0.0, 5.45, 0.0], [-15.415, 0.0, 0.0], [5.81, 0.233, 41.973]], "species": ["In", "Bi", "In", "In", "Bi", "Bi", "Bi", "Bi", "In", "In", "In", "Bi", "Ga", "P", "Ga", "P", "P", "Ga", "P", "Ga", "P", "P", "P", "P", "Ga", "Ga", "Ga", "Ga", "Ga", "Ga", "Ga", "Ga", "P", "P", "P", "P", "Ga", "P", "Ga", "P", "Ga", "P", "Ga", "P", "Ga", "P", "Ga", "P", "Ga", "P", "Ga", "P", "Ga", "P", "Ga", "P", "Ga", "P", "Ga", "P", "Ga", "P", "Ga", "P", "Ga", "P", "Ga", "P", "Ga", "P", "Ga", "P", "Ga", "P", "Ga", "P", "Ga", "P", "Ga", "P", "Ga", "P", "Ga", "P", "Ga", "P", "Ga", "P", "Ga", "P", "Ga", "P", "P", "P", "P", "P", "Ga", "Ga", "Ga", "Ga", "Ga", "Ga", "P", "Ga", "Ga", "P", "P", "P", "P", "Ga", "P", "Ga", "Ga", "P", "P", "Ga", "In", "In", "In", "Bi", "Bi", "Bi", "Bi", "Bi", "Bi", "In", "In", "In", "Bi", "In", "In", "In", "Bi", "Bi", "Bi", "Bi", "Bi", "Bi", "In", "In", "In", "In", "In", "In", "Bi", "Bi", "Bi"], "cartesian_positions_angstrom": [[-9.316, 5.027, -16.5], [-6.728, 3.386, -16.129], [-14.376, 5.196, -16.307], [-4.227, 5.12, -16.146], [-11.958, 3.408, -16.124], [-1.539, 3.894, -15.475], [-9.347, 1.779, -14.183], [-13.767, 1.803, -14.075], [-11.577, 5.346, -13.819], [-7.248, 5.246, -13.757], [-1.091, 0.616, -13.386], [-4.529, 0.808, -13.266], [-1.821, 2.739, -11.644], [-3.832, 4.182, -11.607], [-9.593, 2.68, -11.573], [-11.506, 4.08, -11.585], [-0.035, 4.263, -11.616], [-13.526, 2.889, -11.541], [-7.618, 3.967, -11.56], [-5.646, 2.687, -11.42], [-13.506, 1.392, -9.687], [-9.598, 1.314, -9.663], [-1.941, 1.434, -9.632], [-5.737, 1.317, -9.542], [-11.564, 5.469, -9.675], [-7.659, 5.399, -9.661], [-0.035, 5.486, -9.627], [-3.798, 5.44, -9.592], [-9.627, 2.713, -7.74], [-13.484, 2.736, -7.736], [-1.911, 2.748, -7.683], [-5.771, 2.724, -7.66], [-11.555, 4.093, -7.741], [-7.699, 4.074, -7.707], [-15.407, 4.113, -7.705], [-3.84, 4.083, -7.676], [-11.558, -0.007, -5.794], [-13.478, 1.372, -5.796], [-7.715, -0.003, -5.783], [-9.637, 1.366, -5.793], [-3.844, 0.009, -5.767], [-5.78, 1.352, -5.756], [0.015, 0.006, -5.774], [-1.914, 1.362, -5.774], [-9.634, 2.725, -3.854], [-11.561, 4.088, -3.854], [-5.781, 2.725, -3.854], [-7.708, 4.088, -3.854], [-1.927, 2.725, -3.854], [-3.854, 4.088, -3.854], [-13.488, 2.725, -3.854], [0.0, 4.088, -3.854], [-7.708, 0.0, -1.927], [-9.634, 1.362, -1.927], [-3.854, 0.0, -1.927], [-5.781, 1.362, -1.927], [0.0, 0.0, -1.927], [-1.927, 1.362, -1.927], [-11.561, 0.0, -1.927], [-13.488, 1.362, -1.927], [-5.781, 2.725, 0.0], [-7.708, 4.088, 0.0], [-1.927, 2.725, 0.0], [-3.854, 4.088, 0.0], [-13.488, 2.725, 0.0], [0.0, 4.088, 0.0], [-9.634, 2.725, 0.0], [-11.561, 4.088, 0.0], [-3.854, 0.0, 1.927], [-5.781, 1.362, 1.927], [0.0, 0.0, 1.927], [-1.927, 1.362, 1.927], [-11.561, 0.0, 1.927], [-13.488, 1.362, 1.927], [-7.708, 0.0, 1.927], [-9.634, 1.362, 1.927], [-1.927, 2.725, 3.854], [-3.854, 4.088, 3.854], [-13.488, 2.725, 3.854], [0.0, 4.088, 3.854], [-9.634, 2.725, 3.854], [-11.561, 4.088, 3.854], [-5.781, 2.725, 3.854], [-7.708, 4.088, 3.854], [0.009, -0.01, 5.797], [-1.909, 1.365, 5.784], [-11.575, -0.013, 5.803], [-13.493, 1.37, 5.807], [-7.733, 0.006, 5.765], [-9.656, 1.363, 5.787], [-3.839, 0.016, 5.752], [-5.788, 1.345, 5.736], [-3.845, 4.076, 7.634], [-7.734, 4.077, 7.67], [-11.576, 4.079, 7.753], [-15.416, 4.107, 7.759], [-5.794, 2.754, 7.606], [-1.916, 2.731, 7.714], [-9.656, 2.705, 7.734], [-13.499, 2.715, 7.766], [-3.872, 5.452, 9.519], [-7.692, 5.449, 9.581], [-5.784, 1.35, 9.461], [-11.563, 5.414, 9.714], [-0.039, 5.487, 9.703], [-9.64, 1.322, 9.661], [-1.971, 1.402, 9.67], [-13.492, 1.352, 9.724], [-7.656, 3.981, 11.425], [-5.706, 2.685, 11.368], [-3.948, 4.224, 11.492], [-9.594, 2.656, 11.6], [-2.03, 2.854, 11.56], [-11.515, 4.061, 11.665], [-0.043, 4.109, 11.63], [-13.498, 2.772, 11.621], [-4.845, 0.717, 13.007], [-11.436, 5.358, 13.928], [-0.301, 5.338, 13.893], [-7.315, 4.875, 13.921], [-2.425, 1.852, 14.148], [-9.178, 1.79, 14.21], [-13.572, 1.876, 14.262], [-11.306, 3.534, 16.348], [-0.769, 3.658, 16.355], [-3.379, 5.272, 16.351], [-13.68, 5.4, 16.742], [-8.632, 4.864, 16.952], [-5.772, 3.423, 16.608], [-11.16, 0.263, 18.897], [-0.852, 0.354, 18.736], [-5.952, 0.079, 18.831], [-13.667, 2.075, 18.933], [-3.54, 1.95, 18.585], [-8.47, 1.847, 18.79], [-11.228, 3.697, 21.264], [-0.984, 3.74, 21.056], [-6.113, 3.718, 21.298], [-13.775, 0.058, 21.236], [-3.542, 0.007, 21.088], [-8.68, 0.017, 21.248], [-11.261, 0.195, 23.682], [-0.847, 0.202, 23.464], [-6.072, 0.524, 23.39], [-13.768, 2.011, 23.659], [-3.326, 2.063, 23.305], [-8.777, 2.066, 23.499]]}}], "notes_on_the_results": {"notes": ["in 1 of its 3 cells the two crystals have mixed, so the interface isn't abrupt: the barrier there is that of the mixed layer found, and not of the contact's own crystal and face, and the interface energy includes the heat of that reaction, as far as this thin cell and short search let it go", "the search could add or remove atoms at the chemical potentials given, as if from a reservoir, and the interface energy includes what that gained; had the two crystals been their only source, with pure elements left over, the same cells would give 0.66 J/m², or less if those elements reacted in turn"]}, "run_times": ["structure search with the learned potential PET-MAD, 3 runs (147 to 194 atoms): 617 to 770 s each on 16 vCPUs (AMD EPYC).", "r²SCAN relaxation in our DFT code, 2 runs (194 atoms): 267 to 387 s each on 60 vCPUs (Intel Xeon).", "r²SCAN single point in our DFT code (194 atoms): 1,099 s on 60 vCPUs (AMD EPYC).", "r²SCAN single point in our DFT code (194 atoms): 168 s on 60 vCPUs (AMD EPYC).", "r²SCAN relaxation in our DFT code (147 atoms): 275 s on 16 vCPUs (AMD EPYC).", "r²SCAN single point in our DFT code (147 atoms): 185 s on 16 vCPUs (AMD EPYC)."]}